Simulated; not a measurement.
{"formula": "BaNi4O8", "space_group": "R-3m", "property": "a calculation that gave no result", "of": {"calculation": "a core-hole calculation", "settings": {"element": "O", "functional": "hse06"}}, "method": {"name": "a core-hole calculation in HSE06, for the crystal as relaxed in r²SCAN+U (U = 2.4 eV on Ni)", "program": "dft"}, "notes": ["The remaining notes are on the crystal's structure and ground state.", "In our tests on oxides of divalent Mn or Ni, the gap in r²SCAN with a U was mostly too narrow, by up to 1.8 eV.", "r²SCAN+U can choose the wrong magnetic order, or give one to a crystal that really has none."], "structure": {"cell": {"a": 5.674, "c": 19.099}, "sites": [["Ba", "3a", 0, 0, 0], ["Ni", "3b", 0, 0, 0.5], ["Ni", "9d", 0.5, 0, 0.5], ["O", "6c", 0, 0, 0.2168], ["O", "18h", 0.1565, 0.8435, 0.1151]], "relaxed_in": "r²SCAN+U (U = 2.4 eV on Ni)", "starting_structure": "a calculated one from the Materials Project"}, "ground_state": {"method": "r²SCAN+U", "program": "dft", "energy_above_hull_meV_per_atom": 48, "magnetic_order": "antiferromagnetic"}, "notes_on_the_results": {"notes": ["The DFT code gave no binding energy, since with the hole the supercell's moments or occupations changed by more than it allows for a hole."]}, "run_times": {"this_calculation": ["HSE06 single point (26 atoms, 24 k-points, spin-polarised): 9.8 min on 16 vCPUs (AMD EPYC).", "PBEsol+U DFPT permittivity and Born charges with their ground state (26 atoms, 98 k-points, 128-point k-mesh for the field's response in a reduced basis, spin-polarised): 11 min on 32 vCPUs (AMD EPYC).", "pydefect, image-charge correction: 1 s on 4 vCPUs (Intel Xeon).", "HSE06 ΔSCF core-level binding energy from a ground state and a core-hole run, with its final state rejected (78 atoms, 8 k-points, spin-polarised): 1.8 h on 32 vCPUs (AMD EPYC).", "Together these used 65 vCPU-hours."]}}